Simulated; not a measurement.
{"formula": "FeNi3", "space_group": "Pm-3m", "property": "orbital make-up of the electronic states", "method": {"name": "r²SCAN, with Löwdin's projections of the states", "program": "our DFT code", "known_error": "In our tests on 61 crystals, our DFT code and VASP agreed within 0.05 eV on a centre and 1 point on a share nine times in ten, but another choice of orbitals often changes a share by 10 to 60% of itself, and typically moves a centre by 0.1 eV, or by 0.3 for an early metal's d and 0.7 for a metal's p."}, "notes": ["Our DFT code projects the states on free atoms' orbitals, made orthogonal by Löwdin's method, and our own script averages over energy, so counts and shares are approximate.", "A shell's centre is the mean energy of the middle 80% of its filled states, over all its element's atoms, and its marks are the means around their 10% and 90% points. Its count includes its share of the bonds, so a formally empty shell has one too.", "Energies are from the Fermi level, and states are counted down to −12 eV. A shell may have gaps between its marks, so its centre is a mean and needn't be a level. Weight in a distant band can pull a mark far out, and the centre too.", "Densities of states are of both spins, and are converged to about 5%, except beside narrow peaks and in dips. Those at the Fermi level are averaged over about 0.1 eV, so beside a steep edge they take in its tail.", "The rest of the states lies in shells that aren't named, such as most elements' outer s, or in no orbital, as between the atoms. Most metals' empty p shells aren't projected on, so their neighbours' counts and shares take in part of that weight.", "The remaining notes are on the crystal's structure and ground state.", "r²SCAN can give a metal moments that are too large, or that the real one lacks, and can choose the wrong order."], "values": {"filled_shells": {"Fe 3d": {"electrons_per_atom": 6.6, "centre_eV": -3.84, "lower_mark_eV": -5.6, "upper_mark_eV": -1.5}, "Ni 3d": {"electrons_per_atom": 8.8, "centre_eV": -2.52, "lower_mark_eV": -4.5, "upper_mark_eV": -1.1}}, "states_at_the_fermi_level_per_eV_per_atom": 0.61, "mean_states_per_eV_per_atom_in_ranges_from_the_fermi_level": {"−1.5 to 0 eV": 1.09, "−0.3 to 0 eV": 0.47, "0 to 0.3 eV": 0.64, "0 to 1.5 eV": 0.99}, "shares_at_the_fermi_level_percent": {"Ni 3d": 74, "Fe 3d": 13, "the rest": 14}, "states_at_the_fermi_level_per_eV_per_atom_of_its_element": {"Fe 3d": 0.31, "Ni 3d": 0.6}}, "structure": {"cell": {"a": 3.514}, "sites": [["Fe", "1a", 0, 0, 0], ["Ni", "3c", 0, 0.5, 0.5]], "relaxed_in": "r²SCAN", "starting_structure": "a measured one from the Crystallography Open Database"}, "ground_state": {"method": "r²SCAN", "program": "our DFT code", "energy_above_hull_meV_per_atom": 0, "magnetic_order": "ferromagnetic"}, "notes_on_the_results": {"notes": ["Within 1.5 eV of the Fermi level the density of states, per eV and atom and averaged over about 0.1 eV, is highest (3.38) at the lower end of that range. Within 1.5 eV of the Fermi level it is lowest (0.38) at −0.45 eV."]}, "run_times": {"this_property": ["Our DFT code, r²SCAN single point with density of states (4 atoms, 10×10×10 k-mesh, 19×19×19 k-mesh for the density of states, spin-polarised): 16 s on 4 vCPUs (AMD EPYC)."]}}